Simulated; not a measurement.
{"material": "A free film of monoclinic (P2₁/c) HfO2 with (001) faces, 3 layers of cations thick, at its crystal's own lattice, bare", "series": ["A free film of monoclinic (P2₁/c) HfO2 with (001) faces, at its crystal's own lattice, bare. What changes is the thickness.", "A free film of a compound in the phase monoclinic (P2₁/c) with (001) faces, 3 layers of cations thick, at its crystal's own lattice, bare. What changes is the compound.", "A free film of HfO2 with faces that come from the fluorite cube's {100}, 3 layers of cations thick, at its crystal's own lattice, bare. What changes is the phase and its face."], "method": "Plane-wave PAW DFT in VASP 6.6.1, with static nuclei and a 600 eV cutoff, on a neutral periodic film of Hf6O12 with 14 Å of vacuum and a dipole correction. It was cut from the crystal's r²SCAN+rVV10 structure (indexed on a cell of 5.087, 5.183 and 5.249 Å at 90.0°, 99.3° and 90.0°), with a face of 5.087 × 5.183 Å at 90.0°. Energies are on a 2×2 k-mesh that is shifted off Γ. Levels are on a 2×2 one with Γ, which can miss a band's edge, and so are HSE06's energies, as differences from r²SCAN+rVV10's. One-shot HSE06 is HSE06's energy and levels on r²SCAN+rVV10's orbitals, without self-consistency. There is no vibrational energy, substrate or electrode. The learned potential PET-MAD, with an electrostatic term of ours, relaxed 162 arrangements of a face on 1 cut between the layers of cations, with the inside held, and then 18 whole films. It also relaxed 2 starts made from the forms that like films take at another thickness or strain, in a smaller cell or in a like compound. With steps from PET-MAD, r²SCAN+rVV10 relaxed 4 structures, and this is the lowest that keeps the phase. The others ended -1.04, -1.04 and -1.04 eV from it. One that only DFT keeps may have little or no barrier against leaving its phase. No larger cell was searched, and no other phase unless this film or a like one fell into it. Every atom was free, with no symmetry. The other functionals' values are single points on that structure and on its crystal's. By our own marks, a film keeps its phase if at most a twentieth of its middle layers' bonds break, as few are new, and as vectors they lie within 0.42 Å of the crystal's on average. A bond that moves by over 1.2 Å counts as broken.", "known_errors": ["r²SCAN+rVV10's bare surface energies, as means over Wulff shapes, against 17 measured on oxides, nearly all by calorimetry on powders: 28% off on average (our mark is 25%), and 7 are too large in size; the changes between them are 79% off (mark 50%), and 37 of 49 go the right way. This missed our marks. The measurements disagree too: monoclinic ZrO2 has 3.45 J/m² by its heat of solution (Radha et al., 2009), and 1.93 by that of adsorbing water (Drazin and Castro, 2015).", "r²SCAN+rVV10's shifts of the outer atoms, against 18 from diffraction on TiO2, Al2O3, MgO and ZnO: 64% off on average (our mark is 40%), and 12 are too large in size; 16 of 18 have the right sign. This missed our marks.", "The crystals' ionisation energies in HSE06, one-shot or self-consistent, against 9 from photoemission on oxides and GaN: 7% off on average (our mark is 10%), and 3 are too large in size; the changes between them are 71% off (mark 50%), and 24 of 27 go the right way. This missed our marks.", "A search with twice the effort, from another seed, found a lower form, by over 0.02 J/m², in 0 of 40 bare films that keep their phase. The largest gain was 0.00 J/m², or 0% of their mean surface energy.", "The records give the forms so found, but a film with no such start may have missed as much.", "In PBEsol, Quantum ESPRESSO's energies for each area differ from VASP's by 1.1% on average, in 82 of our bare films.", "On average over the 348 of our bare HfO2 films that had both, one-shot HSE06 differs from self-consistent HSE06 by 0.3% in the energy for each area, +0.05 eV (+0.6%) in the ionisation energy and +0.13 eV (+2.5%) in the gap.", "Another code, our DFT code, with its own PAW files, puts the polar, antipolar and tetragonal crystals' r²SCAN+rVV10 energies over the monoclinic's within 2.1 meV per cation of VASP's, and within 3.5%."], "doubts": ["Some of these results are doubtful; see the notes after them."], "thickness_at_the_crystal's_density_nm": 0.78, "r²SCAN+rVV10_phase": "Of the 28 bonds that its middle has as cut, it has broken 0, and it has made 0 new. As vectors they lie 0.23 Å from the crystal's. The coordination there is 6.3. So it keeps its phase. It is only metastable, as another film that was found lies 1.04 eV a cell (173 meV per cation) lower in r²SCAN+rVV10, at the same lattice. Of the 28 bonds that that one's middle has as cut, it has broken 4, and it has made 0 new. As vectors they lie 0.60 Å from the crystal's. The coordination there is 5.6. So it has left its phase, as it was cut. Of the compound's crystals that we calculated, each turned and strained to fit, the nearest to its middle is tetragonal (P4₂/nmc), with the atoms a root-mean-square 0.29 Å off, and the next is polar orthorhombic (Pmn2₁), at 0.34 Å. That is no close fit.", "energies": {"about": "The film's energy over that of its crystal, for the area of its two faces, so it's their mean.", "surface_energy_J_per_m2": {"r²SCAN+rVV10": 2.239, "r²SCAN": 1.989, "PBEsol": 1.887, "LDA": 2.16, "one-shot HSE06": 1.836, "HSE06": 1.831, "spread_as_percent_of_the_main_value": 18}, "the_compound's_usual_phase": "monoclinic (P2₁/c)", "the_film's_energy_over_that_phase's_crystal_meV_per_cation": {"r²SCAN+rVV10": 1228.0, "r²SCAN": 1090.8, "PBEsol": 1035.2, "LDA": 1184.9, "one-shot HSE06": 1007.1, "HSE06": 1004.4}}, "r²SCAN+rVV10_stress": {"about": "The film's stress beyond its crystal's, as the mean of its two faces. It's positive where a face would shrink, and x is along the cell's first axis.", "surface_stress_N_per_m": {"xx": 2.27, "yy": 2.08, "xy": 4.11}}, "levels_eV": {"the_top's_vacuum_over_the_bottom's": {"r²SCAN+rVV10": -0.24, "r²SCAN": -0.24, "PBEsol": -0.25, "LDA": -0.25, "HSE06": -0.23}, "about_the_edges": "Against the vacuum beside each face. The film's own edges are its last filled and first empty levels, wherever in the film they lie. The crystal's edges are those of the bulk, placed by the mean potential at the middle layers' cations, so they leave out surface states and confinement.", "the_film's_own_edges": {"r²SCAN+rVV10": {"top": {"ionisation_energy": 7.16, "electron_affinity": 3.06}, "bottom": {"ionisation_energy": 7.39, "electron_affinity": 3.29}, "gap": 4.1}, "one-shot HSE06": {"top": {"ionisation_energy": 7.92, "electron_affinity": 2.68}, "bottom": {"ionisation_energy": 8.16, "electron_affinity": 2.92}, "gap": 5.24}, "HSE06": {"top": {"ionisation_energy": 7.87, "electron_affinity": 2.79}, "bottom": {"ionisation_energy": 8.1, "electron_affinity": 3.02}, "gap": 5.09}}, "the_crystal's_edges": {"r²SCAN+rVV10": {"top": {"ionisation_energy": 7.62, "electron_affinity": 3.07}, "bottom": {"ionisation_energy": 7.85, "electron_affinity": 3.3}, "gap": 4.55}, "one-shot HSE06": {"top": {"ionisation_energy": 8.36, "electron_affinity": 2.6}, "bottom": {"ionisation_energy": 8.59, "electron_affinity": 2.84}, "gap": 5.76}, "HSE06": {"top": {"ionisation_energy": 8.35, "electron_affinity": 2.69}, "bottom": {"ionisation_energy": 8.58, "electron_affinity": 2.92}, "gap": 5.66}}}, "r²SCAN+rVV10_structure": {"about": "Coordinations are Hoppe's effective ones, with their weighted bond lengths. An anion's charge is Bader's, with its hydrogens'. A face's anions are those down to 1.2 Å under its outer layer of cations.", "space_group_within_0.05_A": "P1", "its_cut_leaves_two_like_faces": true, "the_crystal": {"coordination": 6.8, "bond_A": 2.125, "bader_charge_e": 2.65, "anions": ["4 O on 3 cations at 2.08 Å, -1.30 e", "4 O on 4 cations at 2.19 Å, -1.35 e"]}, "layers_of_cations_from_the_top": {"coordination": [5.0, 6.3, 4.9], "bond_A": [2.051, 2.115, 2.055], "bader_charge_e": [2.57, 2.65, 2.59]}, "spacings_between_them_A": [2.612, 2.639], "their_changes_from_the_crystal's_percent": [0.8, 1.9], "each_face's_anions_and_any_foreign_ones_inside": {"top": ["2 O on 2 cations at 1.98 Å, -1.23 e", "1 O on 3 cations at 2.13 Å, -1.34 e", "1 O on 4 cations at 2.22 Å, -1.36 e"], "bottom": ["2 O on 2 cations at 2.03 Å, -1.27 e", "1 O on 3 cations at 2.04 Å, -1.27 e", "1 O on 4 cations at 2.24 Å, -1.36 e"]}, "cell_A": [[5.087, 0.0, 0.0], [0.0, 5.183, 0.0], [0.0, 0.0, 21.4]], "fractional_positions": {"O": "0.6113 0.8709 0.6731; 0.4090 0.3956 0.6539; 0.0654 0.8307 0.6001; 0.7238 0.2618 0.5655; 0.6056 0.7535 0.5498; 0.2454 0.1934 0.5253; 0.1597 0.6827 0.4706; 0.7746 0.2252 0.4463; 0.7011 0.7400 0.4224; 0.3094 0.2966 0.4043; 0.2437 0.8031 0.3425; 0.7919 0.2905 0.3269", "Hf": "0.7563 0.5827 0.6287; 0.4000 0.0640 0.6119; 0.9328 0.9617 0.5094; 0.4879 0.4572 0.4871; 0.0143 0.5336 0.3806; 0.5523 0.0431 0.3692"}}, "notes_on_the_results": {"doubts": ["Any faces with which it leaves its phase are passed over, so its faces needn't be those that it has at other thicknesses.", "No barrier towards the lower film was calculated, so this one may only rest on a shoulder on the way there."]}, "run_times": ["a crystal's r²SCAN+rVV10 relaxation in VASP, with steps from PET-MAD, 3 runs (12 to 24 atoms): 415 to 482 s each on 16 vCPUs (AMD EPYC).", "a search of the faces with the learned potential PET-MAD, 2 runs (18 atoms): 73 to 152 s each on 16 vCPUs (AMD EPYC, Intel Xeon).", "a film's r²SCAN+rVV10 relaxation in VASP, with steps from PET-MAD, 4 runs (18 atoms): 313 to 1,132 s each on 8 vCPUs (AMD EPYC, Intel Xeon).", "relaxations with the learned potential PET-MAD (18 atoms): 27 s on 8 vCPUs (Intel Xeon).", "a film's single points in VASP, in r²SCAN+rVV10, r²SCAN, PBEsol and the LDA, with Bader's charges by critic2 (18 atoms): 309 s on 8 vCPUs (Intel Xeon).", "a film's one-shot HSE06 single point in VASP, after one in r²SCAN+rVV10 (18 atoms): 117 s on 16 vCPUs (AMD EPYC).", "a film's HSE06 single point in VASP, after one in r²SCAN+rVV10 (18 atoms): 453 s on 16 vCPUs (AMD EPYC).", "a crystal's single points in VASP, in r²SCAN+rVV10, r²SCAN, PBEsol and the LDA, with Bader's charges by critic2 (12 atoms): 188 s on 8 vCPUs (AMD EPYC).", "a crystal's one-shot HSE06 single point in VASP, after one in r²SCAN+rVV10, 2 runs (12 atoms): 135 to 137 s each on 8 vCPUs (AMD EPYC).", "a crystal's HSE06 single point in VASP, after one in r²SCAN+rVV10 (12 atoms): 495 s on 16 vCPUs (AMD EPYC).", "a crystal's single points in VASP, in r²SCAN+rVV10, r²SCAN, PBEsol and the LDA, with Bader's charges by critic2 (12 atoms): 176 s on 16 vCPUs (AMD EPYC).", "a crystal's HSE06 single point in VASP, after one in r²SCAN+rVV10 (12 atoms): 583 s on 32 vCPUs (AMD EPYC).", "a crystal's r²SCAN+rVV10 relaxation in VASP, with steps from PET-MAD, 6 runs (12 atoms): 264 to 519 s each on 8 vCPUs (AMD EPYC)."]}